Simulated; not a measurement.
{"formula": "ScIr", "space_group": "Pm-3m", "property": "Seebeck coefficient against doping and temperature", "of": {"carriers": "electrons"}, "method": {"name": "Boltzmann equation at a constant relaxation time, on r²SCAN's bands with spin–orbit coupling", "program": "The DFT code and BoltzTraP2 26.3.1", "known_error": "In our tests on six undoped semimetals at 300 K, it had the wrong sign in four, and missed the measured coefficients by 9 to 177 μV/K. In later tests with the DFT code on ScAs and WSi₂, whose bands overlap by over 1 eV, it had the right signs, and missed their small coefficients by up to 7 μV/K. Our only test on a doped crystal whose bands overlap by over 0.1 eV in r²SCAN was Cu₃SbSe₄, which is really a semiconductor, and there it missed measured coefficients by up to 340 μV/K."}, "notes": ["BoltzTraP2 interpolated the bands from 678 k-points that symmetry leaves distinct, and misses further points near the edges by about 3 meV.", "Each mass is that of one parabolic band with as many electrons and the same conductivity or Seebeck coefficient. Those are of the electrons alone, and count the undoped crystal's own among them.", "While one sign of carrier conducts, the coefficient depends on how the relaxation time changes with energy, and not on its length. The second set of values has scattering in proportion to the density of states, which in doped crystals missed measurements by more, nearly always falling short, and sometimes had the wrong sign. Among undoped semimetals it had the measured sign in CoSi, NbP, NbAs, TaAs and ScAs, but on r²SCAN's bands not in Fe₂VAl.", "Doping only moves the Fermi level in the static crystal's bands, which is crude at 10²¹ per cm³. Phonon drag and polarons are left out, and whether the crystal can be so doped or so heated isn't calculated."], "caution": "Some of these results are doubtful; see the notes after them.", "values": {"net_doping_per_cm3": [1e+18, 1e+19, 1e+20, 1e+21], "seebeck_coefficient_microvolt_per_K": {"300 K": [10, 10, 10, -12], "600 K": [0, 0, -3, -44], "900 K": [-13, -13, -17, -54]}, "seebeck_coefficient_with_scattering_by_density_of_states_microvolt_per_K": {"300 K": [30, 30, 32, 42], "600 K": [51, 51, 52, 50], "900 K": [58, 58, 58, 55]}, "conductivity_over_relaxation_time_1e18_per_ohm_m_s": {"300 K": [170, 170, 170, 150], "600 K": [180, 180, 180, 190], "900 K": [210, 210, 210, 230]}, "undoped_seebeck_coefficient_microvolt_per_K": {"300 K": 10, "600 K": 0, "900 K": -13}, "undoped_seebeck_coefficient_with_scattering_by_density_of_states_microvolt_per_K": {"300 K": 30, "600 K": 51, "900 K": 58}, "undoped_conductivity_over_relaxation_time_1e18_per_ohm_m_s": {"300 K": 170, "600 K": 180, "900 K": 210}, "undoped_carriers_of_each_sign_per_cm3": {"300 K": 5.8e+20, "600 K": 6.6e+20, "900 K": 8.2e+20}, "fermi_level_above_the_conduction_band_bottom_eV": {"300 K": [0.17, 0.17, 0.18, 0.26], "600 K": [0.16, 0.16, 0.17, 0.24], "900 K": [0.14, 0.14, 0.14, 0.21]}, "conductivity_mass_in_electron_masses": {"300 K": [0.39, 0.39, 0.4, 0.42], "600 K": [0.37, 0.37, 0.37, 0.36], "900 K": [0.35, 0.35, 0.35, 0.34]}, "seebeck_mass_in_electron_masses": {"300 K": [1.4, 1.4, 1.5, 3.6], "600 K": [2.6, 2.6, 2.7, 4.0], "900 K": [3.3, 3.3, 3.4, 3.8]}, "highest_power_factor_over_relaxation_time_1e10_W_per_m_K2_s": {"300 K": 2.1, "600 K": 36, "900 K": 65}, "doping_at_that_power_factor_per_cm3": {"300 K": 1e+21, "600 K": 1e+21, "900 K": 1e+21}, "seebeck_coefficient_at_that_power_factor_microvolt_per_K": {"300 K": -12, "600 K": -44, "900 K": -54}, "overlap_of_these_bands_eV": 0.35}, "structure": {"cell": {"a": 3.212}, "sites": [["Sc", "1a", 0, 0, 0], ["Ir", "1b", 0.5, 0.5, 0.5]], "relaxed_in": "r²SCAN", "starting_structure": "a measured one from the Crystallography Open Database"}, "ground_state": {"method": "r²SCAN", "program": "dft", "energy_above_hull_meV_per_atom": 0, "magnetic_order": "none"}, "notes_on_the_results": {"notes": ["The undoped crystal's own electrons and holes change the coefficient by 10 μV/K or more up to 10²¹ per cm³ at 300 K, up to 10²¹ at 600 K and up to 10²¹ at 900 K, and the second set's often at heavier doping and lower temperature too. Those values, of which some even have their sign reversed, hang on the overlap, and on giving electrons and holes the same relaxation time. HSE06 gives these bands no gap.", "The bands have an overlap of 0.35 eV, against an overlap of 0.62 eV without spin–orbit coupling. A narrow gap or an overlap can change much with the method, and these results with it.", "Within 0.3 eV of their bottom, the conduction bands have minima at a point near k = (0.5, 0.5, 0.28) (6 valleys) and at R (one valley, 0.04 eV higher). Here k is in the reciprocal axes of the conventional cell. Valleys with a barrier of under 15 meV between them count as one.", "If the real crystal has a gap, even HSE06 may leave it too narrow or closed, since the structure was relaxed without one, which can move the bonds that set it.", "The undoped values hang on the overlap, and the coefficient above all on the assumption that electrons and holes have the same relaxation time. At 900 K the two sets disagree even in its sign, so the bands alone don't settle it.", "The highest power factor is sought among the dopings of 10¹⁷ to 10²¹ per cm³ that give the coefficient the carriers' own sign, and leave the Fermi level within 0.5 eV of the overlap. At 300, 600 and 900 K it is still rising at one of those limits. At 300, 600 and 900 K its coefficient is under 100 μV/K in size, so the carriers' own conduction of heat would leave a poor thermoelectric."]}, "run_times": {"this_property": ["r²SCAN+SOC single point with band energies, 4 runs (2 atoms, 1,458 k-points): from 8 s (bands at 55 k-points) to 11 s (bands at 247 k-points) on 4 vCPUs (AMD EPYC), summing to 38 s.", "BoltzTraP2, band interpolation and Boltzmann transport (2 atoms, 4 bands, 678 irreducible k-points): 61 s on 4 vCPUs (AMD EPYC).", "BoltzTraP2, band interpolation and search for valleys (2 atoms, 4 bands, 678 irreducible k-points): 59 s on 4 vCPUs (AMD EPYC).", "Together these used 11 vCPU-minutes."]}}